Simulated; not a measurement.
{"formula": "Zn2Cr2O7", "space_group": "C2/c", "property": "plasma frequency and Fermi velocity", "method": {"name": "r²SCAN+U (U = 1 eV on Cr)", "program": "The DFT code and BoltzTraP2 26.3.1", "known_error": "In our tests on 28 metals, its plasma frequencies missed the measured ones by 13% in the median and were mostly too high, most of all in the magnets Fe and FeSn, at 1.7 and 2.6 times the measured."}, "notes": ["BoltzTraP2 interpolated the bands from 1581 irreducible k-points. The sums over the Fermi surface are at 300 K, without spin–orbit coupling. The plasma frequency is Drude's, unscreened. All electrons are taken to have one mean free path λ, which isn't calculated. Correlations that make electrons heavier are left out.", "These figures depend on the U, and this method can leave a real Mott insulator metallic.", "These are the figures of the magnetic order that is given, and can change much with that order.", "The remaining notes are on the crystal's structure and ground state.", "r²SCAN+U can choose the wrong magnetic order, or give one to a crystal that really has none."], "caution": "Some of these results are doubtful; see the notes after them.", "structure": {"cell": {"a": 7.151, "b": 8.328, "c": 9.899, "beta": 109.38}, "sites": [["Zn", "8f", 0.044, 0.1786, 0.484], ["Cr", "8f", 0.2079, 0.5026, 0.7041], ["O", "4e", 0, 0.5419, 0.25], ["O", "8f", 0.0989, 0.0143, 0.6382], ["O", "8f", 0.1669, 0.3311, 0.1091], ["O", "8f", 0.2382, 0.3431, 0.6049]], "relaxed_in": "r²SCAN+U (U = 1 eV on Cr)", "starting_structure": "a calculated one from the Alexandria database"}, "values": {"plasma_frequency_eV": 0.36, "rms_fermi_velocity_1e5_m_per_s": 1.38, "resistivity_times_mean_free_path_1e-16_ohm_m2": 562, "lowest_plasma_frequency_eV": 0.24, "highest_plasma_frequency_eV": 0.51, "resistivity_times_mean_free_path_along_best_axis_1e-16_ohm_m2": 284, "resistivity_times_mean_free_path_along_worst_axis_1e-16_ohm_m2": null, "spin_polarisation_of_current_percent": 100}, "ground_state": {"method": "r²SCAN+U", "program": "dft", "energy_above_hull_meV_per_atom": 108, "magnetic_order": "ferromagnetic"}, "notes_on_the_results": {"notes": ["The plasma frequency is 0.51 eV at 18° from a, 0.25 along b and 0.24 at 18° from the normal to the ab plane, with a root mean square of 0.36.", "The resistivity times λ is 284 × 10⁻¹⁶ Ω m² at 18° from a, 1000 along b and 1200 at 18° from the normal to the ab plane, with a harmonic mean of 562. A product of over 999 isn't given as a value, since it is only rough, and the k-mesh's noise can make it far too low.", "The mean plasma frequency is 0.36 eV for the majority spin and 0.00 eV for the minority spin, which add in squares. In these sums the two spins have 0.03 and 0.00 states per eV and atom. With one relaxation time, the current's spin polarisation is 100%, in favour of the majority spin.", "In this method it has few carriers, whose number rests on a slight overlap of the bands, so these figures are only rough.", "The remaining notes are on the crystal's structure and ground state.", "The crystal comes out as a metal with its U, which suits insulators: a U favours moments, and an order of charges or orbitals that would open a gap can be missed."]}, "run_times": {"this_property": ["r²SCAN+U single point with band energies, 10 runs (22 atoms, 324 k-points, spin-polarised): from 52 s (bands at 88 k-points) to 98 s (bands at 527 k-points) on 16 vCPUs (AMD EPYC), summing to 13 min.", "BoltzTraP2, band interpolation and Boltzmann transport, 4 runs (22 atoms, 7 bands): from 3 s (88 irreducible k-points) to 11 s (1,581 irreducible k-points) on 4 vCPUs (Intel Xeon), summing to 20 s.", "Together these used 3.5 vCPU-hours."]}}